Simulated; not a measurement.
{"material": "amorphous SiO₂/largely crystalline HfO₂ with an oxide layer of 50% Lu and 50% Mo", "family": "dipole layers between amorphous silica and largely crystalline hafnia", "design": {"dopant": "Lu", "codopant": "Mo", "share": 50}, "added_cations_1e14_per_cm2": {"Lu": 3.63, "Mo": 3.63}, "method": "Learned potentials made this structure. NEP89 quenched the two films, and PET-MAD relaxed them, and then, with every mass set to 25 u, melted the middle of the stack at 5000 K, held it at 3200 K for 4.5 ps, cooled it to 1400 K in 9 ps and then to 100 K, and relaxed it. r²SCAN at 500 eV (PAW, Γ point, dipole correction) then relaxed it for up to 12 steps, towards 0.12 eV/Å. Atoms tagged 0 stayed where the potentials put them, and those tagged 2 moved as one body. The undoped stacks' and crystalline oxides' values were calculated beforehand in the DFT code, with the same PAW files. A threshold shift is the vacuum step of a blank, which is the same stack with a layer of HfO₂, less this stack's.", "check_against_measurements": "This method missed its check: for six elements, differences between mean shifts were 0.32 V off, where 0.25 was allowed and predicting no change gives 0.44. That supports a large change's direction, and not its size. The other quantities are unchecked. No measured shift was compared for Lu. No measured shift was compared for Mo.", "limits": "There is no silicon channel, gate metal or fixed charge, and the layer was put at the interface by hand. The potentials have no explicit long-range electrostatics. PET-MAD's energies favour large dipoles more than r²SCAN's do, so it probably exaggerates differences between layers. The slab's free faces can set its gap. The melt's height is fixed by an assumed volume for each oxide, which the added thickness mostly repeats.", "note": "This is one small glass. Its step scatters from glass to glass by 0.6 to 1.2 V, depending on the layer, so only the mean of many is a prediction. A state's shares are as the DFT code divides it among the atoms, and another division would give other shares.", "zero_of_the_shifts": "The blank only adds HfO₂ to HfO₂, which should shift nothing, yet its vacuum step lies 0.26 ± 0.05 V from that of the stack with no layer, for an unknown cause. So the zero of these shifts is unsure by about that much, and those from the blank were mostly more negative than the measured ones. This layer's mean shift is negative from the blank and positive from the stack with no layer, so the calculation doesn't show which way it moves a threshold.", "threshold_shift_of_all_cells_V": {"mean": -0.122, "standard_error": 0.081, "cells": 127, "mean_from_the_stack_with_no_layer": 0.147}, "r2SCAN": {"vacuum_step_hafnia_less_silica_eV": -2.079, "slab_gap_eV": 2.192, "highest_filled_state_shares": {"Si": 0.03, "O": 0.88, "Hf": 0.0, "Lu": 0.09, "Mo": 0.0}, "lowest_empty_state_shares": {"Si": 0.01, "O": 0.37, "Hf": 0.01, "Lu": 0.0, "Mo": 0.61}, "threshold_shift_V": -0.323, "largest_force_left_eV_per_angstrom": 0.114, "dopants": {"Lu": {"effective_coordination_number": 4.69, "oxygen_bond_angstrom": 2.163, "share_of_its_oxygens_on_Si": 0.73, "share_of_its_oxygens_on_Hf": 0.2}, "Mo": {"effective_coordination_number": 3.82, "oxygen_bond_angstrom": 1.778, "share_of_its_oxygens_on_Si": 0.2, "share_of_its_oxygens_on_Hf": 0.33}}, "Si_O_Si_bridges": 41, "oxygens_on_one_Si": 14, "O_O_bonds": 0}, "structure_from_the_learned_potentials": {"cell_angstrom": [10.5, 10.5, 30.0], "elements": "Si O O O O O Si Si Si O O Si O O O O Si O Si O O Si Si O O O Si O O Si O O Si Si O Si O Si O O Si Si Si O O O O O Si O O O O O O O O O Si O O O Si O Si O Si O O O Si O Hf Hf Hf O O O O O O O O O O O O Hf Hf Hf O O Hf Hf Hf O Hf Hf O Hf Hf O O O O O Hf O O O Hf Hf O Hf O O O Hf O Hf O O O O O O O O Hf O O O O O O Hf Hf Hf O Hf O O O O O O O O Lu O Mo Lu O Lu O O O O O O Mo O O Mo Mo O O Lu O O", "tags": "11100010111010010101100000010100011110001100100101010010101101101001010122221122211221111112112221212121112211112111221221111222221221212221112211111111111111111111111111", "positions_angstrom": [[8.166, 4.423, 11.037], [8.942, 5.307, 9.909], [6.882, 9.216, 10.157], [1.648, 9.165, 5.657], [3.771, 7.743, 5.279], [7.476, 1.032, 5.92], [4.234, 9.923, 11.681], [8.667, 5.42, 8.333], [9.059, 5.924, 15.636], [5.695, 10.018, 12.391], [6.71, 4.047, 10.37], [5.131, 8.196, 6.066], [8.38, 9.937, 12.152], [7.151, 5.95, 8.213], [3.136, 3.356, 7.222], [1.164, 8.407, 13.597], [9.757, 3.975, 6.311], [7.89, 5.273, 12.398], [4.71, 3.02, 7.194], [4.506, 10.213, 10.084], [1.941, 4.297, 9.457], [0.182, 9.459, 6.273], [2.316, 7.725, 5.975], [6.136, 0.165, 7.942], [9.752, 8.157, 5.936], [8.655, 4.036, 7.499], [6.038, 0.501, 6.382], [3.561, 8.511, 12.122], [9.465, 2.635, 5.505], [1.834, 4.485, 11.088], [4.958, 1.707, 6.256], [1.26, 6.576, 5.556], [10.224, 6.617, 6.121], [2.831, 7.366, 11.208], [2.803, 5.778, 11.711], [5.826, 2.732, 10.192], [0.354, 0.23, 13.148], [5.891, 5.716, 7.224], [1.317, 1.88, 8.524], [0.708, 3.971, 7.028], [6.034, 10.45, 9.519], [3.544, 2.211, 12.328], [0.189, 0.71, 8.682], [9.818, 6.382, 7.692], [8.069, 6.792, 14.632], [0.458, 9.828, 7.849], [9.933, 0.17, 5.557], [6.642, 1.317, 10.202], [9.016, 1.282, 6.273], [8.871, 3.05, 11.337], [6.062, 6.858, 6.05], [10.4, 0.346, 10.245], [9.345, 1.273, 7.894], [4.539, 5.926, 8.116], [3.77, 7.487, 9.936], [2.402, 7.455, 7.585], [9.465, 7.347, 12.449], [9.585, 5.311, 5.382], [6.993, 9.213, 11.804], [2.333, 3.098, 11.788], [4.741, 8.423, 7.637], [5.872, 4.816, 14.57], [0.808, 9.759, 14.381], [5.104, 2.772, 8.739], [8.056, 6.765, 12.987], [5.697, 9.625, 5.56], [1.774, 3.389, 8.093], [0.441, 4.826, 11.728], [5.662, 4.224, 6.624], [4.836, 2.661, 11.485], [3.788, 7.325, 8.392], [6.89, 7.721, 12.41], [4.371, 4.57, 24.281], [7.871, 9.822, 24.299], [6.12, 1.905, 23.184], [7.871, 0.79, 22.907], [2.61, 7.48, 21.043], [9.495, 7.386, 20.941], [6.122, 8.528, 24.669], [4.372, 3.317, 22.696], [7.874, 8.571, 22.714], [8.631, 1.728, 14.321], [0.861, 6.992, 19.162], [6.118, 5.717, 24.714], [6.117, 0.471, 24.72], [7.848, 2.164, 19.201], [6.137, 2.199, 21.093], [2.718, 6.147, 19.432], [4.304, 8.842, 20.549], [6.073, 6.15, 19.353], [6.126, 7.445, 21.015], [4.371, 0.789, 22.899], [9.397, 6.274, 19.136], [0.973, 3.371, 20.543], [4.37, 9.824, 24.296], [0.87, 0.791, 22.9], [0.87, 4.571, 24.287], [7.941, 3.609, 20.564], [4.373, 8.569, 22.713], [6.148, 0.917, 19.504], [7.869, 4.569, 24.285], [2.82, 5.979, 17.103], [2.621, 0.474, 24.717], [7.783, 10.17, 18.943], [9.567, 9.987, 20.949], [9.892, 4.634, 20.285], [2.622, 7.16, 23.194], [9.617, 3.278, 24.66], [4.777, 0.458, 15.74], [8.177, 4.587, 16.059], [4.422, 3.608, 20.632], [0.718, 8.687, 20.466], [9.624, 8.53, 24.67], [7.816, 8.838, 20.617], [9.632, 2.228, 21.057], [0.887, 1.718, 19.259], [7.871, 6.045, 22.901], [9.62, 1.908, 23.188], [7.777, 7.57, 18.991], [9.622, 7.161, 23.195], [2.622, 5.718, 24.714], [2.397, 9.892, 20.334], [10.455, 9.522, 18.693], [5.997, 5.818, 17.143], [2.748, 2.14, 20.984], [2.622, 3.278, 24.652], [0.866, 3.318, 22.703], [9.622, 0.473, 24.721], [2.621, 1.907, 23.183], [7.87, 3.318, 22.699], [9.332, 6.764, 17.039], [9.62, 5.718, 24.715], [0.872, 6.042, 22.9], [4.393, 4.931, 19.069], [0.871, 8.568, 22.713], [9.534, 0.858, 19.403], [0.871, 9.824, 24.295], [6.121, 7.16, 23.193], [6.12, 3.276, 24.654], [2.865, 1.045, 19.205], [4.343, 7.436, 19.136], [7.79, 4.998, 19.025], [4.372, 6.043, 22.896], [2.621, 8.53, 24.667], [10.292, 9.56, 15.587], [3.658, 2.372, 13.976], [2.72, 1.645, 17.162], [2.584, 4.722, 20.905], [0.703, 6.326, 13.141], [1.842, 3.781, 15.696], [6.287, 4.406, 16.135], [9.07, 8.979, 17.147], [10.392, 5.593, 14.866], [10.478, 9.111, 11.66], [7.508, 10.191, 16.029], [4.541, 2.244, 19.122], [6.155, 4.727, 20.858], [1.303, 7.695, 10.956], [6.102, 9.984, 20.92], [1.818, 4.103, 18.618], [8.113, 1.327, 15.949], [9.39, 1.26, 17.181], [4.488, 10.246, 19.0], [2.79, 4.236, 17.025], [3.362, 1.302, 15.499], [4.464, 3.577, 16.529], [3.263, 0.619, 12.171], [9.293, 1.342, 12.234], [6.779, 2.446, 16.448], [2.192, 0.048, 14.967]]}, "structure_after_r2SCAN": {"cell_angstrom": [10.5, 10.5, 30.0], "elements": "Si O O O O O Si Si Si O O Si O O O O Si O Si O O Si Si O O O Si O O Si O O Si Si O Si O Si O O Si Si Si O O O O O Si O O O O O O O O O Si O O O Si O Si O Si O O O Si O Hf Hf Hf O O O O O O O O O O O O Hf Hf Hf O O Hf Hf Hf O Hf Hf O Hf Hf O O O O O Hf O O O Hf Hf O Hf O O O Hf O Hf O O O O O O O O Hf O O O O O O Hf Hf Hf O Hf O O O O O O O O Lu O Mo Lu O Lu O O O O O O Mo O O Mo Mo O O Lu O O", "tags": "11100010111010010101100000010100011110001100100101010010101101101001010122221122211221111112112221212121112211112111221221111222221221212221112211111111111111111111111111", "positions_angstrom": [[8.153, 4.448, 11.015], [8.95, 5.332, 9.909], [6.935, 9.259, 10.126], [1.648, 9.165, 5.657], [3.771, 7.743, 5.279], [7.476, 1.032, 5.92], [4.275, 9.909, 11.678], [8.667, 5.42, 8.333], [8.891, 5.955, 15.548], [5.741, 10.04, 12.378], [6.704, 4.075, 10.35], [5.131, 8.196, 6.066], [8.43, 9.951, 12.143], [7.151, 5.95, 8.213], [3.136, 3.356, 7.222], [1.216, 8.382, 13.626], [9.757, 3.975, 6.311], [7.872, 5.282, 12.383], [4.71, 3.02, 7.194], [4.535, 10.208, 10.083], [1.952, 4.305, 9.448], [0.182, 9.459, 6.273], [2.316, 7.725, 5.975], [6.136, 0.165, 7.942], [9.752, 8.157, 5.936], [8.655, 4.036, 7.499], [6.038, 0.501, 6.382], [3.624, 8.491, 12.137], [9.465, 2.635, 5.505], [1.883, 4.484, 11.077], [4.958, 1.707, 6.256], [1.26, 6.576, 5.556], [10.224, 6.617, 6.121], [2.896, 7.338, 11.227], [2.888, 5.742, 11.692], [5.844, 2.746, 10.174], [0.42, 0.208, 13.112], [5.891, 5.716, 7.224], [1.317, 1.88, 8.524], [0.708, 3.971, 7.028], [6.053, 10.474, 9.511], [3.568, 2.192, 12.283], [0.189, 0.71, 8.682], [9.818, 6.382, 7.692], [7.954, 6.867, 14.555], [0.458, 9.828, 7.849], [9.933, 0.17, 5.557], [6.67, 1.34, 10.188], [9.016, 1.282, 6.273], [8.874, 3.084, 11.301], [6.062, 6.858, 6.05], [10.422, 0.347, 10.248], [9.345, 1.273, 7.894], [4.539, 5.926, 8.116], [3.794, 7.505, 9.934], [2.402, 7.455, 7.585], [9.496, 7.327, 12.456], [9.585, 5.311, 5.382], [7.04, 9.253, 11.765], [2.349, 3.065, 11.74], [4.741, 8.423, 7.637], [5.71, 4.902, 14.377], [0.883, 9.77, 14.359], [5.104, 2.772, 8.739], [8.045, 6.788, 12.917], [5.697, 9.625, 5.56], [1.774, 3.389, 8.093], [0.501, 4.825, 11.742], [5.662, 4.224, 6.624], [4.87, 2.657, 11.477], [3.788, 7.325, 8.392], [6.911, 7.738, 12.292], [4.131, 4.714, 24.064], [7.631, 9.966, 24.082], [5.881, 2.049, 22.967], [7.631, 0.934, 22.689], [2.39, 7.601, 20.827], [9.262, 7.521, 20.746], [5.882, 8.672, 24.451], [4.132, 3.46, 22.479], [7.634, 8.715, 22.496], [8.67, 1.864, 14.145], [0.633, 7.111, 18.968], [5.879, 5.861, 24.496], [5.878, 0.615, 24.503], [7.604, 2.289, 18.975], [5.91, 2.33, 20.868], [2.481, 6.276, 19.207], [4.08, 8.954, 20.333], [5.84, 6.263, 19.126], [5.88, 7.58, 20.795], [4.131, 0.933, 22.682], [9.17, 6.388, 18.974], [0.734, 3.506, 20.327], [4.13, 9.968, 24.079], [0.63, 0.934, 22.682], [0.631, 4.715, 24.069], [7.694, 3.719, 20.351], [4.133, 8.713, 22.495], [5.911, 1.034, 19.272], [7.629, 4.713, 24.067], [2.644, 6.069, 16.875], [2.381, 0.618, 24.5], [7.564, 10.287, 18.708], [9.321, 10.12, 20.748], [9.657, 4.754, 20.105], [2.382, 7.303, 22.976], [9.377, 3.422, 24.442], [4.738, 0.596, 15.924], [7.99, 4.637, 15.945], [4.184, 3.733, 20.416], [0.49, 8.815, 20.262], [9.384, 8.674, 24.452], [7.582, 8.968, 20.395], [9.379, 2.356, 20.842], [0.651, 1.844, 19.074], [7.631, 6.189, 22.684], [9.38, 2.052, 22.971], [7.544, 7.681, 18.79], [9.382, 7.305, 22.977], [2.383, 5.862, 24.497], [2.165, 10.015, 20.166], [10.249, 9.648, 18.52], [5.78, 5.864, 16.95], [2.508, 2.276, 20.783], [2.382, 3.422, 24.434], [0.626, 3.461, 22.485], [9.382, 0.617, 24.504], [2.381, 2.051, 22.965], [7.63, 3.462, 22.482], [9.159, 6.839, 16.913], [9.381, 5.862, 24.497], [0.632, 6.186, 22.683], [4.145, 5.035, 18.838], [0.631, 8.712, 22.495], [9.3, 0.987, 19.199], [0.631, 9.968, 24.078], [5.882, 7.304, 22.975], [5.88, 3.42, 24.436], [2.615, 1.158, 19.035], [4.11, 7.551, 18.915], [7.566, 5.116, 18.843], [4.132, 6.187, 22.678], [2.381, 8.674, 24.449], [10.342, 9.62, 15.549], [3.707, 2.379, 13.923], [2.482, 1.823, 17.022], [2.342, 4.853, 20.677], [0.73, 6.294, 13.187], [1.747, 3.905, 15.436], [6.093, 4.457, 15.937], [8.914, 9.08, 16.939], [10.243, 5.581, 14.834], [10.517, 9.068, 11.662], [7.489, 10.282, 15.693], [4.298, 2.353, 18.926], [5.903, 4.859, 20.638], [1.361, 7.656, 10.988], [5.88, 10.119, 20.698], [1.556, 4.232, 18.383], [8.029, 1.446, 15.713], [9.236, 1.401, 17.007], [4.238, 10.359, 18.81], [2.608, 4.329, 16.832], [3.345, 1.398, 15.475], [4.289, 3.6, 16.347], [3.289, 0.6, 12.149], [9.414, 1.354, 12.089], [6.614, 2.507, 16.14], [2.28, 0.054, 14.92]]}, "run_times": ["melt and quench of 2 cells with the learned potential PET-MAD, 64 runs (170 atoms): 2,502 to 6,261 s each on 4 vCPUs (AMD EPYC, Intel Xeon).", "r²SCAN relaxation, 128 runs (170 atoms): 121 to 1,230 s each on 16 vCPUs (AMD EPYC, Intel Xeon).", "HSE06 single point, 4 runs (170 atoms): 420 to 879 s each on 16 vCPUs (AMD EPYC)."]}